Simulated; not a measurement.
{"formula": "CaLa2O4", "space_group": "Pnma", "property": "refractive index and optical absorption", "method": {"name": "r²SCAN by independent particles, moved to HSE06's gap, without excitons, local fields, phonons or spin–orbit coupling", "program": "dft", "known_error": "In our tests on 54 crystals with direct gaps over 1.2 eV, it missed the refractive index measured below the gap by 3% on average, while Abbe numbers were about a quarter too high, and absorption near the edge was often only half the measured."}, "notes": ["r²SCAN misplaces the f levels of La, so the transitions from or to them are unreliable.", "The remaining notes are on the crystal's structure and ground state.", "The gap in r²SCAN is typically 20 to 30% too narrow, by our tests."], "caution": "The crystal's structure or ground state is in some doubt; see the notes after the results.", "values": {"refractive_index_at_long_wavelengths": 2.0, "electronic_permittivity": 3.99, "refractive_index_at_589_nm": 2.04, "refractive_index_at_589_nm_by_polarisation": {"along a": 2.04, "along b": 2.06, "along c": 2.01}, "birefringence_at_long_wavelengths": 0.05, "birefringence_at_589_nm": 0.053, "abbe_number": 36, "onset_of_direct_absorption_at_1_per_μm_eV": 5.06, "onset_above_band_gap_eV": 0.54, "onset_of_direct_absorption_at_10_per_μm_eV": 5.5, "direct_absorption_at_589_nm_per_μm": 0, "efficiency_of_an_ideal_solar_cell_0.5_μm_thick_by_direct_absorption_percent": 0.0}, "structure": {"cell": {"a": 10.267, "b": 3.614, "c": 11.965}, "sites": [["Ca", "4c", 0.2514, 0.25, 0.1394], ["La", "4c", 0.0643, 0.25, 0.8767], ["La", "4c", 0.1046, 0.25, 0.3914], ["O", "4c", 0.0587, 0.25, 0.5937], ["O", "4c", 0.2668, 0.25, 0.7946], ["O", "4c", 0.3358, 0.25, 0.504], ["O", "4c", 0.5389, 0.25, 0.302]], "relaxed_in": "r²SCAN", "starting_structure": "a guess, made by putting other elements into a known structure and scaling its cell"}, "ground_state": {"method": "r²SCAN", "program": "dft", "energy_above_hull_meV_per_atom": 131, "magnetic_order": "none"}, "notes_on_the_results": {"notes": ["Every transition is moved up by 1.01 eV, which makes the least direct gap 4.74 eV, as in HSE06. The band gap in HSE06 is 4.52 eV, and without phonons nothing is absorbed between the two.", "The transition across r²SCAN's least direct gap, at Γ, is forbidden or nearly so: its Kane energy 2|p|²/m is under 0.01 eV. The first transition at that point whose mean Kane energy is 1 eV or more lies 0.77 eV higher.", "Direct absorption that is under 1 per μm, but can still matter in a thick piece, begins at the least direct gap of 4.74 eV.", "The polarisations' onsets lie close together: their spread, from where one reaches 1 per μm to where all do, is 0.07 eV.", "Up to 12 eV, the mean ε₂, smoothed, has peaks of 5.2 at 7.4 eV and 5.7 at 9.4 eV.", "The onsets share the error of HSE06's gap. In our tests on crystals other than halides to which it gave 4 to 6 eV, HSE06 missed 14 measured band gaps by 0.4 eV on average, nearly always too narrow, and 28 edges of absorption by as much, either way.", "The remaining notes are on the crystal's structure and ground state.", "The crystal's relaxation moved far from the starting structure."]}, "run_times": {"this_property": ["HSE06 single point with band energies (28 atoms, 12 k-points, bands at 1 k-point): 32 s on 16 vCPUs (AMD EPYC).", "r²SCAN single point with independent-particle optics, 2 runs (28 atoms, 40 k-points): 49 s (1 k-point for the optics, 167 empty bands) and 15 min (207 empty bands) on 4 vCPUs (AMD EPYC).", "Together these used 70 vCPU-minutes."]}}